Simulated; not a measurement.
{"material": "amorphous Nb₀.₇Ti₀.₃O₁.₄₃N₀.₆₁ on Si", "family": "amorphous insulators on silicon, germanium and other cubic channels", "design": {"channel": "Si", "host": "Nb", "guest": "Ti", "share": 0.3, "nitrogen": 0.3}, "what": "one cell of amorphous Nb₀.₇Ti₀.₃O₁.₄₃N₀.₆₁", "formula": "Nb24Ti10N20O50", "method": "Quenched from the melt with the learned potential PET-MAD, which also gave the vibrations, and relaxed with its cell in r²SCAN (our DFT code). The gap with vibrations is from one snapshot, so its difference from the gap at rest is noisy. A gap is at Γ. It passes over one filled level for every 20 anions, and up to as many empty ones that are spread over fewer than ten atoms. The optical permittivity is from r²SCAN in VASP.", "check_against_measurements": {"summary": "This method failed its check, against internal photoemission from one group on 12 channels and photoemission from seven groups on silicon. Between channels, a change in the insulator's conduction edge over the channel's valence edge was 0.68 eV off (root mean square), where 0.5 was allowed and predicting no change gives 0.70. A change of insulator was 0.69 eV off for electrons, against 0.64, and 0.87 for holes, against 0.92. Without silica, both were about twice as far off as predicting no change. Against internal photoemission, the conduction edges of insulators other than silica lay 0.5 eV too low on silicon, on average, and 0.5 eV too high on germanium. Barriers for holes were 0.7 eV too high on average, and Al₂O₃'s and HfO₂'s on silicon 0.9 to 2.3 eV too high. Nine of the alloy channels weren't compared, SiGe among them. The channel's gap, which the barrier for electrons subtracts, is unchecked, as are the density, the permittivity and the bonds.", "properties": {}}, "caveats": ["By our own rule, a cell is partly crystallised if its cations' strongest Bragg peak is over half a perfect crystal's. Glassy ones have 0.15 to 0.4 of it, and some lie between.", "The hybrid's gaps of these glasses can miss those of real films by about 2 eV either way. Silica's is 9.9 eV against a measured 8.9 (Afanas'ev and Stesmans, 2000)."], "quench_ps": 14.4, "partly_crystallised": false, "density_g_cm3": 3.889, "optical_permittivity_zz": 5.226, "gap_ev": {"r2scan": 2.62, "hse06": 3.422, "dielectric_dependent_pbe0": 3.72, "dielectric_dependent_pbe0_with_vibrations": 3.628}, "cations": {"Nb": {"anions_around": 5.542, "median_bond_angstrom": 1.994}, "Ti": {"anions_around": 4.9, "median_bond_angstrom": 1.888}}, "largest_force_left_ev_angstrom": 0.058, "structure_from_learned_potential": {"lattice_angstrom": [[11.864, 0.0, 0.0], [0.0, 11.864, 0.0], [0.0, 0.0, 11.864]], "sites_fractional": [["Nb", 0.5389, 0.8683, 0.8034], ["Nb", 0.4224, 0.5403, 0.6937], ["O", 0.6733, 0.6865, 0.9929], ["O", 0.3489, 0.1985, 0.239], ["O", 0.5418, 0.8205, 0.1426], ["O", 0.8219, 0.0534, 0.6825], ["N", 0.6554, 0.4212, 0.457], ["Ti", 0.3914, 0.8617, 0.3605], ["O", 0.7061, 0.8216, 0.8068], ["O", 0.9457, 0.7808, 0.0251], ["Nb", 0.6464, 0.7799, 0.2576], ["O", 0.4383, 0.3301, 0.0489], ["O", 0.828, 0.1552, 0.9034], ["Ti", 0.6703, 0.2893, 0.3539], ["Nb", 0.882, 0.3094, 0.1885], ["Nb", 0.7828, 0.0257, 0.8333], ["O", 0.7455, 0.8699, 0.3557], ["O", 0.1103, 0.6402, 0.977], ["O", 0.0597, 0.7985, 0.8219], ["N", 0.3908, 0.9982, 0.0926], ["O", 0.8866, 0.9221, 0.8857], ["Nb", 0.9974, 0.3559, 0.4639], ["Nb", 0.2482, 0.3074, 0.6076], ["N", 0.6118, 0.0246, 0.7846], ["Ti", 0.8338, 0.1098, 0.5355], ["O", 0.9308, 0.2295, 0.5305], ["N", 0.4048, 0.668, 0.0106], ["Ti", 0.3964, 0.1646, 0.3819], ["O", 0.6362, 0.005, 0.2198], ["O", 0.2461, 0.4883, 0.9744], ["O", 0.5289, 0.794, 0.3665], ["N", 0.3038, 0.6339, 0.7735], ["O", 0.1918, 0.8993, 0.6496], ["O", 0.9666, 0.4526, 0.9016], ["Nb", 0.3136, 0.7535, 0.626], ["O", 0.7495, 0.6279, 0.6325], ["Nb", 0.6729, 0.3683, 0.7711], ["Ti", 0.8853, 0.8194, 0.4278], ["O", 0.5821, 0.4717, 0.6684], ["O", 0.8578, 0.6784, 0.8599], ["N", 0.7173, 0.1464, 0.4355], ["N", 0.7599, 0.3614, 0.0707], ["Ti", 0.5683, 0.9882, 0.0742], ["Nb", 0.7653, 0.0431, 0.3081], ["O", 0.2436, 0.8128, 0.9745], ["N", 0.2678, 0.2143, 0.9808], ["O", 0.8799, 0.0022, 0.4382], ["Nb", 0.7413, 0.5207, 0.1382], ["O", 0.456, 0.4758, 0.8687], ["O", 0.9467, 0.8331, 0.571], ["N", 0.1296, 0.3874, 0.5445], ["O", 0.8976, 0.4736, 0.4795], ["O", 0.3076, 0.8121, 0.4729], ["Nb", 0.2146, 0.1537, 0.822], ["O", 0.7818, 0.815, 0.1422], ["Nb", 0.7598, 0.5324, 0.401], ["Nb", 0.3804, 0.1608, 0.0879], ["O", 0.3273, 0.8148, 0.2244], ["N", 0.5903, 0.2516, 0.6655], ["N", 0.2696, 0.3258, 0.7814], ["Nb", 0.9625, 0.6005, 0.962], ["N", 0.5497, 0.1424, 0.0476], ["N", 0.7923, 0.4319, 0.2763], ["Nb", 0.718, 0.6542, 0.772], ["O", 0.8241, 0.3309, 0.772], ["O", 0.9814, 0.813, 0.3077], ["O", 0.7048, 0.9545, 0.9875], ["O", 0.2989, 0.2091, 0.4857], ["O", 0.3786, 0.1177, 0.7955], ["Nb", 0.7885, 0.8091, 0.9791], ["Ti", 0.9513, 0.8716, 0.1699], ["Nb", 0.0731, 0.8086, 0.6649], ["O", 0.0539, 0.2291, 0.8413], ["O", 0.4116, 0.013, 0.3795], ["N", 0.4256, 0.6489, 0.5832], ["O", 0.0034, 0.332, 0.3058], ["O", 0.1496, 0.0159, 0.8832], ["N", 0.3853, 0.4075, 0.5963], ["N", 0.6022, 0.2777, 0.8827], ["O", 0.5897, 0.2973, 0.2227], ["O", 0.0769, 0.9257, 0.096], ["N", 0.8841, 0.57, 0.0959], ["Nb", 0.9321, 0.291, 0.9025], ["Nb", 0.5323, 0.5963, 0.9532], ["Nb", 0.3239, 0.3661, 0.9258], ["Ti", 0.2629, 0.6415, 0.9248], ["N", 0.7936, 0.1994, 0.2464], ["O", 0.586, 0.4898, 0.0641], ["O", 0.8878, 0.0035, 0.2075], ["O", 0.8313, 0.6801, 0.4308], ["N", 0.4896, 0.8823, 0.9441], ["O", 0.4136, 0.856, 0.7064], ["Nb", 0.3742, 0.8342, 0.0737], ["Nb", 0.531, 0.1611, 0.7869], ["N", 0.6798, 0.6224, 0.2677], ["O", 0.6922, 0.513, 0.8511], ["Nb", 0.6033, 0.3046, 0.0633], ["O", 0.5187, 0.2534, 0.4277], ["Ti", 0.5348, 0.3576, 0.5563], ["Ti", 0.1007, 0.8862, 0.9494], ["O", 0.1845, 0.1613, 0.6688], ["O", 0.1556, 0.6877, 0.613], ["O", 0.9695, 0.2687, 0.0568], ["O", 0.5485, 0.6777, 0.7967]]}, "structure_after_r2scan": {"lattice_angstrom": [[12.002, -0.329, -0.154], [-0.329, 11.643, -0.145], [-0.154, -0.145, 11.588]], "sites_fractional": [["Nb", 0.5354, 0.8587, 0.7971], ["Nb", 0.4178, 0.5358, 0.693], ["O", 0.6644, 0.7135, 0.9692], ["O", 0.3503, 0.19, 0.2365], ["O", 0.5413, 0.8057, 0.149], ["O", 0.8051, 0.0496, 0.671], ["N", 0.6633, 0.4292, 0.458], ["Ti", 0.3899, 0.8455, 0.3728], ["O", 0.6935, 0.8232, 0.7555], ["O", 0.9686, 0.8042, 0.0285], ["Nb", 0.6441, 0.7929, 0.2769], ["O", 0.4498, 0.3099, 0.0417], ["O", 0.8319, 0.1515, 0.8965], ["Ti", 0.665, 0.3039, 0.3479], ["Nb", 0.8633, 0.3115, 0.1789], ["Nb", 0.7738, 0.0179, 0.8245], ["O", 0.7543, 0.8885, 0.3726], ["O", 0.1094, 0.6231, 0.0109], ["O", 0.0569, 0.7481, 0.8404], ["N", 0.3916, 0.984, 0.0937], ["O", 0.8754, 0.913, 0.8761], ["Nb", 0.9991, 0.3611, 0.4666], ["Nb", 0.2507, 0.294, 0.5997], ["N", 0.6043, 0.0237, 0.7899], ["Ti", 0.8387, 0.1277, 0.539], ["O", 0.9365, 0.251, 0.5637], ["N", 0.3921, 0.6542, 0.0095], ["Ti", 0.3999, 0.1525, 0.3797], ["O", 0.646, 0.9802, 0.223], ["O", 0.2386, 0.4717, 0.9697], ["O", 0.5324, 0.7884, 0.3851], ["N", 0.2952, 0.623, 0.7697], ["O", 0.1976, 0.875, 0.6904], ["O", 0.9645, 0.4629, 0.8936], ["Nb", 0.2995, 0.7371, 0.6283], ["O", 0.754, 0.6148, 0.6114], ["Nb", 0.6693, 0.3718, 0.7805], ["Ti", 0.9011, 0.847, 0.4374], ["O", 0.581, 0.4745, 0.6683], ["O", 0.8479, 0.6884, 0.8441], ["N", 0.7353, 0.1661, 0.4244], ["N", 0.7621, 0.3762, 0.0617], ["Ti", 0.5726, 0.9668, 0.0693], ["Nb", 0.7757, 0.054, 0.3034], ["O", 0.2389, 0.8022, 0.9808], ["N", 0.2635, 0.2021, 0.9817], ["O", 0.8956, 0.0294, 0.4378], ["Nb", 0.7412, 0.5358, 0.1438], ["O", 0.4573, 0.4696, 0.8702], ["O", 0.962, 0.8601, 0.5861], ["N", 0.1446, 0.3816, 0.5295], ["O", 0.9155, 0.4895, 0.4815], ["O", 0.2907, 0.8081, 0.4768], ["Nb", 0.2074, 0.14, 0.8199], ["O", 0.8045, 0.833, 0.1482], ["Nb", 0.7761, 0.5463, 0.4147], ["Nb", 0.382, 0.1493, 0.0846], ["O", 0.3303, 0.7931, 0.2341], ["N", 0.5817, 0.25, 0.6665], ["N", 0.2798, 0.3196, 0.7754], ["Nb", 0.9682, 0.6161, 0.948], ["N", 0.554, 0.1253, 0.0635], ["N", 0.8037, 0.4439, 0.2782], ["Nb", 0.7126, 0.6568, 0.7511], ["O", 0.8154, 0.3329, 0.7735], ["O", 0.9955, 0.8495, 0.3145], ["O", 0.7029, 0.9443, 0.9804], ["O", 0.3011, 0.1887, 0.4819], ["O", 0.3689, 0.1063, 0.7998], ["Nb", 0.7976, 0.8055, 0.9875], ["Ti", 0.9671, 0.9034, 0.1751], ["Nb", 0.0681, 0.792, 0.6819], ["O", 0.0573, 0.2322, 0.8387], ["O", 0.419, 0.0005, 0.3787], ["N", 0.4099, 0.639, 0.5772], ["O", 0.9786, 0.3111, 0.3117], ["O", 0.1324, 0.003, 0.8748], ["N", 0.3899, 0.3963, 0.5869], ["N", 0.602, 0.2729, 0.8903], ["O", 0.58, 0.3491, 0.2223], ["O", 0.1007, 0.95, 0.1075], ["N", 0.8573, 0.6126, 0.0656], ["Nb", 0.9362, 0.2936, 0.896], ["Nb", 0.5279, 0.6026, 0.9518], ["Nb", 0.3261, 0.3554, 0.9276], ["Ti", 0.2507, 0.6272, 0.9288], ["N", 0.7437, 0.2058, 0.2073], ["O", 0.5901, 0.5216, 0.073], ["O", 0.9021, 0.0409, 0.2074], ["O", 0.8531, 0.7018, 0.4356], ["N", 0.486, 0.8625, 0.9445], ["O", 0.4142, 0.8484, 0.6959], ["Nb", 0.3736, 0.8197, 0.0802], ["Nb", 0.5227, 0.1569, 0.7879], ["N", 0.6949, 0.6384, 0.2787], ["O", 0.6871, 0.5224, 0.8533], ["Nb", 0.6163, 0.2839, 0.0779], ["O", 0.5253, 0.2473, 0.4196], ["Ti", 0.5366, 0.3583, 0.5549], ["Ti", 0.1047, 0.8785, 0.9673], ["O", 0.1771, 0.1497, 0.662], ["O", 0.134, 0.6767, 0.6048], ["O", 0.9663, 0.2809, 0.0545], ["O", 0.5391, 0.6684, 0.7839]]}, "run_times": ["r²SCAN and HSE06 on the channel's crystal in our DFT code (8 atoms): 26 s on 16 vCPUs (Intel Xeon).", "melt, quench and vibrations of the glass with PET-MAD, 6 runs (104 atoms): 1,913 to 2,524 s each on 4 vCPUs (AMD EPYC).", "r²SCAN relaxation of the glass in our DFT code, 6 runs (104 atoms): 261 to 782 s each on 16 vCPUs (AMD EPYC, Intel Xeon).", "levels of the glass in our DFT code, once with HSE06 and twice with dielectric-dependent PBE0, 6 runs (104 atoms): 285 to 558 s each on 16 vCPUs (AMD EPYC, Intel Xeon).", "melt and quench of the insulator on the channel with PET-MAD, 10 runs (224 atoms): 581 to 1,327 s each on 16 vCPUs (AMD EPYC, Intel Xeon).", "r²SCAN relaxation of the stack in our DFT code, 10 runs (224 atoms): 144 to 467 s each on 16 vCPUs (AMD EPYC, Intel Xeon)."]}